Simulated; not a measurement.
{"film": "amorphous ZnSnO₃", "gas": "HF", "bond": "Zn–O", "reaction": "Zn–O + HF → Zn–F + H–O", "method": "Plane-wave PAW DFT in VASP 6.6.1, at Γ, in fixed periodic cells with one molecule and no spin. The learned potential PET-MAD, with D3(BJ), proposed paths from each bond's roomiest sides, chose the bonds that DFT repeats, and chose the optimiser's steps. r²SCAN+rVV10 converged every minimum and saddle on its own forces at 400 eV, and relaxed down both sides of each saddle. Vibrations, and the energies that an outcome or a doubt quotes, are also at those settings. The other energies are single points at those structures, at 600 eV and with harder PAW datasets for most non-metals, in r²SCAN+rVV10, r²SCAN, rev-vdW-DF2 and PBE0-D3(BJ), of which the last three may prefer other structures. The top and the products were also tried as a triplet and with opposed spins, in r²SCAN+rVV10.", "cells": "The film is modelled by 6 periodic cells, with no surface, which were chosen from 8 for a low energy and a wide gap. First the learned potential PET-MAD-S 1.6 quenched them from the melt at a median of about 60 K/ps, with springs to keep hot anions from pairing. r²SCAN, in an earlier build of our DFT code, then aged each by keeping whichever of over 100 local disturbances lowered it, and r²SCAN+rVV10 relaxed it to zero stress. This record uses 2 of them, with their atoms relaxed again in VASP.", "atoms_in_a_cell": {"O": 63, "Sn": 21, "Zn": 21}, "check_against_measurements": "These reactions missed our check against the literature, which is thin, and covers only H₂O and H₂ at Si–O, Ge–O, Si–Si and Si–N. With zero-point energies, r²SCAN+rVV10's lowest energies of reaction were 0.5 to 1.6 eV under four measured enthalpies, in silica, a sodium silicate and amorphous silicon, with one sign right. That mean error of 1.1 eV, or 530% of their size, misses both our first mark of 35% and the looser 0.3 eV that replaced it. Looking afterwards, we found each measured value between our lowest and typical ones, so these quickly made cells' most strained bonds are probably weaker than those that such measurements see. Only two of three measured orders were right, as H₂ came out harder to free from silicon than from its nitride. Two barriers met their mark of 25% on average, which says little: H₂'s release from silicon was 36% too high, and SiO₂'s typical barrier for H₂O matched a value that a model only extrapolates from the growth of cracks.", "known_errors": "In 14 such reactions of small molecules, all four functionals put the top too low against CCSD(T), by 0.16 to 0.23 eV on average (12 to 18%). So their agreement doesn't bound the error, and a rate may be 10³ to 10⁴ times too high at 25 °C, though tunnelling would raise the true one. Their energies of reaction were 0.03 to 0.05 eV off (4 to 8%). At 26 bonds in films, none of them a sulphide or selenide, our second DFT code agreed in r²SCAN+rVV10 to about 0.01 eV (1 to 2%). So did a 2×2×2 mesh, but for In₂O₃ and silicon's Si–Si, where it was 0.05 to 0.08 eV higher (3 to 13%). The search can miss the molecule's lowest pose near a bond, which leaves a barrier too low. The rest is by the learned potential. In a cell twice as wide, tops moved by 0.05 eV on average (3%) and products by 0.08 eV (13%), mostly down. The choice of random bonds leaves a typical value unsure by about 0.2 eV (11% of a top, and 27% of an energy of reaction), and a lowest value depends on these cells' few most strained bonds. The search is less sure in a film with a metal. In three of six such cases, twice the effort found a top or products 0.3 to 0.4 eV lower (about half the lowest values' mean size). It moved medians by up to 0.4 eV (45% of their mean size) for H₂O, and by up to 1.9 eV (160%) for HBr in Al₂O₃, so a large molecule's typical values in a dense film mean little.", "definitions": "The molecule H–Y splits across one of the film's bonds M–X, to give M–Y and X–H. Here M is Zn, X is O, and Y is the molecule's F. At a metal, Y usually ends among several cations, of which M is only one and needn't be the nearest, so a film's different bonds can give much the same products. Energies over the free gas include the strain of making room in a cell of fixed volume, which a surface would spare, and which can outweigh the bonds' own energies in a dense film or for a large molecule. The molecule reacts alone, inside the film. A second molecule, a surface, a charge or a radical can lower the barrier greatly. Other reactions, as where H goes to an atom that isn't bonded to M, weren't searched, and may be easier or end lower. These products too may lie lower once they have moved further apart. The top is the path's highest saddle, and the barrier counts from the lowest minimum found before it, which is usually the intact molecule near the bond or bound to M. Its way through the film to that minimum isn't included, and may be the slower step. The potential also proposed other forms of the molecule and of the products near the path's two ends, and the ways between those and the path weren't followed. The energy of reaction is that of the products' lowest form found. Where the film relaxed lower once the gas was taken away, energies count from that. Rates are for one bond, by harmonic transition-state theory, with no tunnelling or back reaction. Only the molecule, M, X and X's own H vibrate, none more softly than 60 cm⁻¹. A prefactor goes with the barrier as given, and so holds the zero-point term. The rate at 1 bar is the rate once there times the chance that a molecule is there, in equilibrium with an ideal gas, and free energies have each gas at 1 bar. The film needn't last at these temperatures.", "search": "The cells have 145 such bonds. The potential searched 16 at random, and 16 more whose tops or products were their cell's lowest in a quicker look at the rest. At the random ones it found the molecule falling apart once it was put there at 10, products that didn't last at 3, the molecule splitting at another bond first at 2 and no path at 1. Those counts aren't DFT's.", "summary_eV": {"the lowest top over the free gas": {"note": "Of the 5 bonds studied, the molecule falls apart from a start with the bond already open at 4 and falls apart with no barrier once it's put there at 1. The lowest start from which it falls apart lies about 0.3 eV under the free gas, in r²SCAN+rVV10."}, "the barrier at the bond with the lowest top": {"note": "Of the 5 bonds studied, the molecule falls apart from a start with the bond already open at 4 and falls apart with no barrier once it's put there at 1."}, "the lowest energy of reaction": {"r²SCAN+rVV10": -1.72, "r²SCAN": -1.52, "rev-vdW-DF2": -1.21, "PBE0-D3(BJ)": -1.65, "note": "M and X stay bonded. With the gas taken from the path's start, the film relaxes to a form 0.23 eV over its first, so energies over the bare film may be too high by as much."}, "a typical top over the free gas": {"note": "Of the 3 typical bonds studied, the molecule falls apart from a start with the bond already open at 2 and falls apart with no barrier once it's put there at 1."}, "a typical barrier": {"note": "None is given at a metal, where it would mostly measure dragging a bound molecule from another cation to a crowded bond."}, "a typical energy of reaction": {"r²SCAN+rVV10": -0.15, "r²SCAN": 0.06, "rev-vdW-DF2": 0.28, "PBE0-D3(BJ)": 0.03, "note": "It's over 3 bonds. The potential found a path of this reaction's own at only 10 of 16 random bonds. M and X stay bonded at 2 of them. A doubt at one of them: With the gas taken from the path's start, the film relaxes to a form 0.21 eV over its first, so energies over the bare film may be too high by as much."}}, "methods_agree_on": {"the sign of the lowest energy of reaction": true, "the sign of a typical energy of reaction": false, "the order of their energies of reaction": true}, "bonds": [{"cell": 1, "atoms_M_and_X": [86, 46], "chosen_for": "being typical", "outcome": "With the bond already open, the molecule falls apart. It was let go from a structure that the potential had relaxed with the molecule held together, which is no minimum, and which r²SCAN+rVV10 at 400 eV puts about 0.8 eV over the free gas. The products' lowest form is 0.15 eV under the path's own end. M and X stay bonded in the products.", "over_the_free_gas_and_the_bare_film_eV": {"products": {"r²SCAN+rVV10": -0.64, "r²SCAN": -0.41, "rev-vdW-DF2": -0.26, "PBE0-D3(BJ)": -0.42}}, "r²SCAN+rVV10": {"zero-point_energies_to_add_eV": {"products": 0.13}, "bare_film": {"M's_neighbours_Å": "O 1.93, O 1.93, O 2.06, O 2.19", "X's_neighbours_Å": "Zn 1.93, Zn 1.99, Sn 2.13, Zn 2.32", "angles_at_X_from_M_degrees": [110, 119, 126], "distances_Å": {"M–X": 1.93}, "Bader_charges": {"M": 1.32, "X": -1.26}, "gap_at_Γ_eV": {"r²SCAN+rVV10": 1.24, "PBE0-D3(BJ)": 3.16}}, "products": {"distances_Å": {"M–X": 2.08, "M–Y": 2.02, "Y–H": 3.41, "X–H": 0.98}, "Bader_charges": {"M": 1.38, "X": -1.28, "Y": -0.78, "H": 0.61}, "Y's_neighbours_Å": "Zn 2.00, Zn 2.02, Zn 2.22", "other_bonds_changed": {"made": {"O–Zn": 1, "Zn–F(Y)": 1}, "parted": {"O–Sn": 2}}, "gap_at_Γ_eV": {"r²SCAN+rVV10": 1.2, "PBE0-D3(BJ)": 3.12}}, "atoms_about_M_in_the_products_Å": "Zn(M) 0.00 0.00 0.00; O -0.38 -0.65 -1.78; F(Y) 0.34 -1.56 1.23; O -0.06 2.00 -0.49; O(X) 2.04 -0.01 0.40; O -1.01 0.75 1.80; H(H) 2.58 0.74 0.09; O -2.15 -1.62 0.44; Zn -1.78 2.09 0.50; Zn -1.60 -1.12 2.24; O -2.72 0.96 -0.78; Zn 2.30 -0.15 2.42; Sn 1.32 3.17 0.40; Zn 2.56 0.89 -2.23; O 2.80 -1.04 -1.87; O 1.92 2.04 2.17; O 1.66 -3.19 -0.18; Sn 3.21 -1.86 0.06; O 2.91 2.36 -0.80; Zn 0.74 -3.48 1.67; O 3.18 -1.78 2.02; O -0.56 -2.34 3.41; O 4.93 -0.13 -0.29; Zn 5.07 1.65 0.59", "rates": {"25 °C": {"free_energy_of_reaction_eV": -0.09}, "400 °C": {"free_energy_of_reaction_eV": 0.51}, "900 °C": {"free_energy_of_reaction_eV": 1.27}}}}, {"cell": 1, "atoms_M_and_X": [89, 23], "chosen_for": "being typical", "outcome": "Once put beside the bond, the molecule falls apart with no barrier. It was let go from a structure that the potential had relaxed with the molecule held together, which is no minimum, and which r²SCAN+rVV10 at 400 eV puts about 0.7 eV over the free gas. M and X stay bonded in the products.", "r²SCAN+rVV10": {"zero-point_energies_to_add_eV": {"products": 0.12}, "bare_film": {"M's_neighbours_Å": "O 2.00, O 2.01, O 2.08, O 2.09, O 2.32", "X's_neighbours_Å": "Sn 1.95, Sn 2.02, Zn 2.09", "angles_at_X_from_M_degrees": [97, 122], "distances_Å": {"M–X": 2.09}, "Bader_charges": {"M": 1.33, "X": -1.27}, "gap_at_Γ_eV": {"r²SCAN+rVV10": 1.24, "PBE0-D3(BJ)": 3.16}}, "products": {"distances_Å": {"M–X": 2.54, "M–Y": 2.04, "Y–H": 1.39, "X–H": 1.02}, "Bader_charges": {"M": 1.32, "X": -1.32, "Y": -0.8, "H": 0.68}, "Y's_neighbours_Å": "Zn 2.04, Zn 2.09", "other_bonds_changed": {"made": {"O–Sn": 2, "O–Zn": 3, "Zn–F(Y)": 1}, "parted": {"O–Sn": 2, "O–Zn(M)": 1, "O–Zn": 2}}, "gap_at_Γ_eV": {"r²SCAN+rVV10": 0.88, "PBE0-D3(BJ)": 2.77}}, "atoms_about_M_in_the_products_Å": "Zn(M) 0.00 0.00 0.00; O -0.80 -1.60 -0.78; O 0.93 1.59 -0.66; O -0.63 0.69 1.75; F(Y) 1.56 -1.18 0.58; H(H) 1.75 -1.10 -0.79; O(X) 1.76 -0.66 -1.71; O -1.94 1.48 -1.05; Zn -2.12 -0.58 -1.79; Zn -1.68 2.16 0.88; O -0.61 -2.15 2.24; Sn 2.79 1.06 -1.36; Zn 1.40 -2.32 2.32; O 1.88 -0.57 3.07; Zn 3.37 0.06 1.91; Sn 1.58 -2.16 -2.97; O 2.36 -3.17 -1.25; O 4.15 -0.86 0.11; O 1.00 -1.10 -4.47; O 2.89 -3.38 1.60; Sn 3.99 -2.81 -0.04; O 4.32 0.31 -2.46", "rates": {"25 °C": {"free_energy_of_reaction_eV": 0.79}, "400 °C": {"free_energy_of_reaction_eV": 1.38}, "900 °C": {"free_energy_of_reaction_eV": 2.15}}}, "doubts": ["Some of these results are doubtful; see the notes after them."], "notes_on_the_results": {"doubts": ["With the gas taken from the path's start, the film relaxes to a form 0.21 eV over its first, so energies over the bare film may be too high by as much."]}}, {"cell": 1, "atoms_M_and_X": [95, 49], "chosen_for": "being typical", "no_result": "r²SCAN+rVV10 gave no result here. The products didn't come to rest."}, {"cell": 1, "atoms_M_and_X": [101, 20], "chosen_for": "a low top", "outcome": "With the bond already open, the molecule falls apart. It was let go from a structure that the potential had relaxed with the molecule held together, which is no minimum, and which r²SCAN+rVV10 at 400 eV puts about 0.3 eV under the free gas. ", "over_the_free_gas_and_the_bare_film_eV": {"products": {"r²SCAN+rVV10": -0.7, "r²SCAN": -0.49, "rev-vdW-DF2": -0.31, "PBE0-D3(BJ)": -0.55}}, "r²SCAN+rVV10": {"zero-point_energies_to_add_eV": {"products": 0.1}, "bare_film": {"M's_neighbours_Å": "O 1.90, O 2.00, O 2.00, O 2.07", "X's_neighbours_Å": "Zn 1.93, Zn 2.05, Sn 2.06, Zn 2.07", "angles_at_X_from_M_degrees": [97, 111, 125], "distances_Å": {"M–X": 2.07}, "Bader_charges": {"M": 1.32, "X": -1.26}, "gap_at_Γ_eV": {"r²SCAN+rVV10": 1.24, "PBE0-D3(BJ)": 3.16}}, "products": {"distances_Å": {"M–X": 3.86, "M–Y": 2.25, "Y–H": 1.39, "X–H": 1.03}, "Bader_charges": {"M": 1.34, "X": -1.3, "Y": -0.8, "H": 0.68}, "Y's_neighbours_Å": "Zn 2.09, Zn 2.25", "other_bonds_changed": {"made": {"Zn–F(Y)": 1}}, "gap_at_Γ_eV": {"r²SCAN+rVV10": 1.24, "PBE0-D3(BJ)": 3.15}}, "atoms_about_M_in_the_products_Å": "Zn(M) 0.00 0.00 0.00; O 1.66 -0.59 0.67; O -1.86 0.35 0.46; O -0.66 -0.40 -1.81; F(Y) -0.44 -2.21 0.11; O 0.87 1.82 1.20; Sn -2.64 -0.24 -1.34; H(H) -1.34 -2.43 1.15; Zn 0.33 -1.76 -2.74; O(X) -2.18 -2.71 1.68; Zn -3.41 -1.21 1.80; O 1.75 -3.64 -0.73; O -3.67 -1.83 -0.44; Zn 0.18 -4.20 0.19; Zn -3.04 -3.65 0.04; O -0.07 -4.21 2.21; O -1.47 -1.99 4.35; O -1.54 -4.74 -0.49; Sn -1.59 -3.67 3.40; O -4.77 -2.39 2.52", "rates": {"25 °C": {"free_energy_of_reaction_eV": -0.2}, "400 °C": {"free_energy_of_reaction_eV": 0.36}, "900 °C": {"free_energy_of_reaction_eV": 1.1}}}, "doubts": ["Some of these results are doubtful; see the notes after them."], "notes_on_the_results": {"doubts": ["With the gas taken from the path's start, the film relaxes to a form 0.22 eV over its first, so energies over the bare film may be too high by as much."]}}, {"cell": 1, "atoms_M_and_X": [104, 60], "chosen_for": "being typical", "outcome": "With the bond already open, the molecule falls apart. It was let go from a structure that the potential had relaxed with the molecule held together, which is no minimum, and which r²SCAN+rVV10 at 400 eV puts about 1.3 eV over the free gas. The products' lowest form is 0.43 eV under the path's own end.", "over_the_free_gas_and_the_bare_film_eV": {"products": {"r²SCAN+rVV10": -0.08, "r²SCAN": 0.14, "rev-vdW-DF2": 0.32, "PBE0-D3(BJ)": 0.13}}, "r²SCAN+rVV10": {"zero-point_energies_to_add_eV": {"products": 0.12}, "bare_film": {"M's_neighbours_Å": "O 1.96, O 1.97, O 1.99, O 1.99", "X's_neighbours_Å": "Zn 1.91, Zn 1.96, Zn 1.96, Zn 1.99", "angles_at_X_from_M_degrees": [90, 109, 113], "distances_Å": {"M–X": 1.99}, "Bader_charges": {"M": 1.31, "X": -1.25}, "gap_at_Γ_eV": {"r²SCAN+rVV10": 1.24, "PBE0-D3(BJ)": 3.16}}, "products": {"distances_Å": {"M–X": 3.27, "M–Y": 2.01, "Y–H": 3.27, "X–H": 0.97}, "Bader_charges": {"M": 1.33, "X": -1.27, "Y": -0.79, "H": 0.61}, "Y's_neighbours_Å": "Zn 2.01, Zn 2.06, Zn 2.12", "other_bonds_changed": {"made": {"Zn–F(Y)": 2}}, "gap_at_Γ_eV": {"r²SCAN+rVV10": 1.19, "PBE0-D3(BJ)": 3.11}}, "atoms_about_M_in_the_products_Å": "Zn(M) 0.00 0.00 0.00; O -1.86 0.27 0.22; O 1.57 -1.11 -0.21; O 1.00 1.25 -1.11; F(Y) 0.77 0.83 1.66; O -1.33 -1.85 -1.77; Zn -0.95 0.59 2.77; Zn -0.59 2.17 -1.97; O -1.29 -2.64 1.09; Zn 2.13 2.42 -0.05; O(X) 0.33 -1.14 3.05; Zn 2.14 -0.30 2.81; Zn 0.34 -2.90 2.21; O 1.16 3.36 1.26; O -2.43 -0.67 3.03; O 3.61 0.53 1.92; H(H) 0.27 -1.43 3.98; O 0.08 1.65 4.17; Zn 1.39 3.05 3.22; O 3.13 -2.03 3.42; O 2.11 0.03 4.82; O -0.15 -3.67 3.92; Zn -2.05 -1.67 4.73; Sn 0.50 0.60 5.86; O -0.63 -1.08 5.79", "rates": {"25 °C": {"free_energy_of_reaction_eV": 0.46}, "400 °C": {"free_energy_of_reaction_eV": 1.05}, "900 °C": {"free_energy_of_reaction_eV": 1.8}}}}, {"cell": 2, "atoms_M_and_X": [100, 25], "chosen_for": "a low top and low products", "outcome": "With the bond already open, the molecule falls apart. It was let go from a structure that the potential had relaxed with the molecule held together, which is no minimum, and which r²SCAN+rVV10 at 400 eV puts about 0.1 eV under the free gas. M and X stay bonded in the products.", "over_the_free_gas_and_the_bare_film_eV": {"products": {"r²SCAN+rVV10": -1.72, "r²SCAN": -1.52, "rev-vdW-DF2": -1.21, "PBE0-D3(BJ)": -1.65}}, "r²SCAN+rVV10": {"zero-point_energies_to_add_eV": {"products": 0.12}, "bare_film": {"M's_neighbours_Å": "O 2.00, O 2.01, O 2.10, O 2.14", "X's_neighbours_Å": "Zn 2.00, Sn 2.02, Sn 2.06", "angles_at_X_from_M_degrees": [102, 117], "distances_Å": {"M–X": 2.0}, "Bader_charges": {"M": 1.34, "X": -1.28}, "gap_at_Γ_eV": {"r²SCAN+rVV10": 1.22, "PBE0-D3(BJ)": 3.13}}, "products": {"distances_Å": {"M–X": 2.03, "M–Y": 2.21, "Y–H": 2.27, "X–H": 0.98}, "Bader_charges": {"M": 1.37, "X": -1.29, "Y": -0.79, "H": 0.64}, "Y's_neighbours_Å": "Sn 2.05, Zn 2.21", "other_bonds_changed": {"made": {"O–Sn": 3, "Sn–F(Y)": 1}, "parted": {"O–Sn": 1, "O(X)–Sn": 1}}, "gap_at_Γ_eV": {"r²SCAN+rVV10": 1.37, "PBE0-D3(BJ)": 3.31}}, "atoms_about_M_in_the_products_Å": "Zn(M) 0.00 0.00 0.00; O(X) 1.22 1.27 1.01; O -1.15 0.16 -1.68; O -1.63 -1.15 0.62; O 1.54 -1.22 -0.75; F(Y) -1.37 1.70 0.36; H(H) 0.78 2.15 0.94; O 0.65 -1.16 2.12; Zn 1.81 -2.18 0.97; O 2.05 1.53 -1.57; Zn -2.32 0.16 1.97; Sn 1.06 0.60 2.96; O -0.94 1.27 2.87; O -0.18 3.90 1.11; O 3.98 1.23 0.08; Sn -2.05 3.63 0.29; O -3.08 2.76 -1.21; Zn -0.57 3.22 3.03; O 1.41 2.61 3.44; O -3.43 2.93 1.59; O 3.05 3.94 1.00", "rates": {"25 °C": {"free_energy_of_reaction_eV": -1.19}, "400 °C": {"free_energy_of_reaction_eV": -0.61}, "900 °C": {"free_energy_of_reaction_eV": 0.14}}}, "doubts": ["Some of these results are doubtful; see the notes after them."], "notes_on_the_results": {"doubts": ["With the gas taken from the path's start, the film relaxes to a form 0.23 eV over its first, so energies over the bare film may be too high by as much."]}}], "run_times": ["a relaxation of the film alone, in VASP, with no result: 4,453 s on 16 vCPUs (Intel Xeon).", "r²SCAN+rVV10 relaxation of the film alone, in VASP, 2 runs (105 atoms): 911 to 3,166 s each on 16 vCPUs (AMD EPYC).", "a search for the reaction's paths with the learned potential PET-MAD and D3(BJ), 2 runs (107 atoms): 7,222 to 8,951 s each on 8 vCPUs (AMD EPYC).", "r²SCAN+rVV10 search for the saddle and its two sides, in VASP, with the learned potential PET-MAD choosing the steps, 6 runs (107 atoms): 2,515 to 8,762 s each on 16 vCPUs (AMD EPYC, Intel Xeon).", "r²SCAN+rVV10 relaxation of the products, in VASP, with the learned potential PET-MAD choosing the steps, 6 runs (107 atoms): 694 to 6,886 s each on 16 vCPUs (AMD EPYC, Intel Xeon).", "single points in r²SCAN+rVV10, then rev-vdW-DF2, then r²SCAN, then PBE0-D3(BJ), in VASP, 8 runs (2 to 107 atoms): 238 to 11,954 s each on 16 vCPUs (AMD EPYC, Intel Xeon).", "r²SCAN+rVV10 vibrations of the reacting atoms, by finite differences, in VASP, 10 runs (105 to 107 atoms): 1,978 to 9,652 s each on 16 vCPUs (AMD EPYC, Intel Xeon).", "r²SCAN+rVV10 single points with no spin, opposed spins and as a triplet, in VASP, 5 runs (107 atoms): 1,615 to 3,683 s each on 16 vCPUs (AMD EPYC).", "r²SCAN+rVV10 relaxation of the film once the gas is taken out, in VASP, with the learned potential PET-MAD choosing the steps, 5 runs (105 atoms): 5,457 to 12,526 s each on 16 vCPUs (AMD EPYC, Intel Xeon).", "r²SCAN+rVV10 relaxation and vibrations of the free gas, in VASP (2 atoms): 341 s on 16 vCPUs (Intel Xeon)."]}